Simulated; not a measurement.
{"step": "SiI4* → SiI3* + I*", "face": "NiSi(010)", "about": "Part of a network of reactions for the thermal atomic layer deposition of NiSi on itself. The slab was cut from the crystal at rev-vdW-DF2's lattice (a = 5.156, b = 3.364, c = 5.600 Å), and is 6.7 Å thick, with its lowest 40% of atoms held and Ni and Si outermost. In rev-vdW-DF2 its surface energy is 16% above that of the lowest face that was tried, (111), at chemical potentials midway between those of the film's equilibria with its two neighbouring solids. In rev-vdW-DF2's tests of this slab with Cl, CO and an adatom, a finer k-mesh than the energies' moved an energy of adsorption by up to 0.01 eV (0.9%), a wider cell (where the site was the same) by 0.05 eV (3.9%), and more held layers by 0.03 eV (2.3%), where the percentages are of those energies' mean size. Large adsorbates in the wide cell also shift the top atoms sideways, by up to 0.5 Å, which those tests don't cover. ", "method": "Plane-wave PAW DFT in our DFT code. rev-vdW-DF2 made the structures and vibrations, from starts that learned potentials proposed, and r²SCAN+rVV10, optB88-vdW and RPBE are single points on those structures. optB88-vdW is close kin to rev-vdW-DF2, so their agreement shows little, and RPBE has no dispersion, so it binds large fragments too weakly. A star marks what is adsorbed. Each fragment is alone in its cell on a clean face, where a film that grows is crowded and rough. Energies are electronic, with no zero-point energy unless they say so. The slab is Ni40Si40, with its lowest 32 atoms held, in a cell of 1.16 nm² by 25 Å, with a dipole correction. Its k-mesh is 2×2 shifted for structures and 3×3 shifted for energies, which are extrapolated from a Gaussian smearing of 0.2 eV. Each energy had a search for lower electronic states. rev-vdW-DF2's also tested for a magnet, and the other methods have spin only where it found one. Wavenumbers are with the slab held still, so by the reduced mass the stretch of a bond to one of its atoms is too low, by up to about half where that atom is much the lighter. Reactants and products are each at their lowest found, and apart, from runs that aren't among those timed here. For a metal complex that any cycle doses, a whole silane, H2, O2, O3 and N2O, that is only among the forms in which it lands from the gas. Free molecules and solids were relaxed in rev-vdW-DF2 too, in cells and meshes of their own, and each method has one cutoff for them and the slab. Atoms count as bonded within 1.22 times the sum of their covalent radii plus 0.1 Å, and hollows of different stacking aren't told apart.", "search": "The learned potential PET-MAD began 18 scans and 40 guesses with the bonds half made, and refined the lowest, which it also tried at 24 other places. Another learned potential climbed from 32 copies of the lowest tops. DFT tried 4 of the lowest paths, and a lower one may exist. Moves between sites and conformers are taken to be faster than the step. One calculator jumped between all these structures, which is the likely cause of any warning on its trajectory's energy.", "known_errors": ["Against 15 barriers of small molecules on Ru, Rh, Ir and NiAl, derived from measurements (three are those of functionals that match molecular beams, one of them RPBE), the mean absolute error was 0.41 eV (46% of the mean size) in rev-vdW-DF2, 0.50 (55%) in r²SCAN+rVV10, 0.35 (39%) in optB88-vdW and 0.16 (18%) in RPBE. On average rev-vdW-DF2 put the 7 from the gas 0.56 eV (77%) too low, the 5 splittings on the surface 0.29 eV (31%) too low and the 3 recombinations 0.28 eV (22%) too high. In rev-vdW-DF2, 29 differences between them of over 0.2 eV (0.87 on average) were 58% off, and 86% had the right sign. So rev-vdW-DF2 missed our pass mark (0.2 eV and 25%, with differences under 50% off and 85% right in sign). RPBE met it. Trends between faces are barely tested. No measured case had a halogen, a precursor or a large ligand, or was on Mo or a silicide.", "A random 162 steps were searched again on PET-MAD alone, about three times as hard and from another seed. In rev-vdW-DF2 its top was over 0.1 eV lower (about 14% of a typical barrier) in 24, and that much higher in 11. Only 10 of the lower ones were converged saddles that lead to the products, and those were at most 0.5 eV lower.", "As a test of the program alone, VASP made r²SCAN+rVV10 single points on the same structures for 1099 steps of smaller fragments without spin. Its barriers differed from our DFT code's by a mean 0.004 eV (0.6% of their mean size), and by at most 0.03."], "outcome": "The top is a saddle that was converged on DFT's forces, with a negative curvature along its mode. DFT relaxations from its two sides gave the structures before and after it. Those could stop at 0.05 eV/Å, so either may be a shelf and no true minimum. The Si–I distance is already 3.24 Å in the minimum before this saddle, which is past what counts as a bond. ", "top_above_the_free_molecule_eV": {"rev-vdW-DF2": -2.75, "r²SCAN+rVV10": -2.88, "optB88-vdW": -2.72, "RPBE": -0.67, "range": "2.21 eV, 98% of their mean size (0.16 eV without RPBE)", "signs": "agree"}, "rates": {"about": "By transition-state theory, at kT/h over the highest in free energy of the top and the two sides, with no tunnelling, diffusion or count of equivalent paths. Where two fragments meet, a constant is per site, and is to be multiplied by both coverages. The adsorbate's atoms vibrate harmonically on a rigid slab, with imaginary modes and those under 50 cm⁻¹ raised to that, which understates the entropy of what is loosely bound.", "°C": [200, 300, 400], "backward": {"rev-vdW-DF2_zero_point_change_to_the_top_eV": 0.0, "rev-vdW-DF2_prefactor_over_the_top_at_300_°C_per_s": "1.1e+12", "log10_rate_constant_per_s": {"rev-vdW-DF2": [9.6, 10.0, 10.3], "r²SCAN+rVV10": [9.0, 9.6, 9.9], "optB88-vdW": [10.0, 10.3, 10.6], "RPBE": [8.8, 9.4, 9.8], "range": [1.2, 0.9, 0.8], "range_without_RPBE": [1.0, 0.7, 0.7]}}}, "in_rev-vdW-DF2": {"apart": {"I*": "I to 1 Ni and 2 Si", "SiI3*": "I to 1 Ni (×2); Si to 1 Si; I to 1 Ni and 2 Si"}, "along_the_path": {"before": {"eV_against_the_top_on_the_structures_mesh": -0.05, "parting_Si2–I4_Å": 3.24, "bonded": "I to 1 Si; Si to 1 Si; I to 1 Ni and 1 Si; I to 2 Ni; I to 1 Ni"}, "top": {"eV_against_the_top_on_the_structures_mesh": 0.0, "parting_Si2–I4_Å": 3.58, "bonded": "I to 1 Si; Si to 1 Si; I to 1 Ni and 1 Si; I to 2 Ni; I to 1 Ni"}, "after": {"eV_against_the_top_on_the_structures_mesh": -0.29, "parting_Si2–I4_Å": 4.32, "bonded": "I to 1 Ni (×2); Si to 1 Si; I to 1 Ni and 1 Si (×2)"}}, "at_the_top": {"bonds_to_the_slab_Å": {"I1–Si(s)": [2.73], "Si2–Si(s)": [2.45], "I3–Si(s)": [2.75], "I3–Ni(s)": [2.8], "I4–Ni(s)": [2.63, 3.05], "I5–Ni(s)": [2.6]}, "own_bonds_Å": {"I1–Si2": 2.91, "Si2–I3": 2.98, "Si2–I5": 2.68}, "bader_charge_e": -0.8, "bader_charges_e": {"I1": -0.34, "Si2": 0.45, "I3": -0.29, "I4": -0.31, "I5": -0.31}, "work_function_eV": {"clean": 5.01, "with_it": 4.82}, "d_band_centre_of_the_bonded_atoms_when_clean_eV": -1.77, "largest_move_of_a_slab_atom_Å": 0.28, "wavenumbers_cm-1": "36i 25 33 44 47 66 70 78 82 89 95 97 139 219 253", "structure_Å": "I1 0.00 0.00 2.34; Si2 -0.30 -2.89 2.49; I3 -0.30 -5.84 2.09; I4 -3.85 -2.61 2.18; I5 2.37 -3.11 2.56; Si(s) 1.36 -0.25 -0.01; Si(s) -0.68 -2.84 0.07; Si(s) 1.39 -5.44 -0.04; Ni(s) -2.07 -6.39 0.00; Ni(s) -2.86 -3.69 0.00; Ni(s) -2.30 -1.12 0.02; Ni(s) 2.94 -3.72 0.10"}}, "notes": ["SiI4* has no energy, as it relaxed to SiI3* + I*."], "doubts": ["Some of these results are doubtful; see the notes after them."], "notes_on_the_results": {"doubts": ["On PET-MAD the molecule broke as it landed in 77 of 112 tries, so it probably also has a faster way to split than this one."]}, "run_times": ["a search for a fragment's poses with the learned potential PET-MAD (85 atoms): 1,410 s on 16 vCPUs (Intel Xeon).", "a search for a step's saddles with the learned potential PET-MAD (85 atoms): 701 s on 16 vCPUs (AMD EPYC).", "rev-vdW-DF2 search for a saddle and its ends in our DFT code, with the learned potential PET-MAD choosing the steps, 3 runs (85 atoms): 275 to 1,613 s each on 16 vCPUs (AMD EPYC, Intel Xeon).", "rev-vdW-DF2 relaxation of a slab in our DFT code (80 atoms): 40 s on 16 vCPUs (Intel Xeon).", "rev-vdW-DF2 single point on a slab in our DFT code, with a search for lower electronic states, 3 runs (80 to 85 atoms): 38 to 545 s each on 16 vCPUs (Intel Xeon).", "r²SCAN+rVV10 single point on a slab in our DFT code, with a search for lower electronic states, 2 runs (80 to 85 atoms): 265 to 477 s each on 16 vCPUs (Intel Xeon).", "optB88-vdW single point on a slab in our DFT code, with a search for lower electronic states, 2 runs (80 to 85 atoms): 35 to 67 s each on 16 vCPUs (AMD EPYC, Intel Xeon).", "RPBE single point on a slab in our DFT code, with a search for lower electronic states, 2 runs (80 to 85 atoms): 28 to 54 s each on 16 vCPUs (AMD EPYC).", "searches for saddles and their ends with a learned potential, and not DFT (85 atoms): 13 s on one shared H100.", "rev-vdW-DF2 force constants of an adsorbate by finite differences in our DFT code (85 atoms): 873 s on 16 vCPUs (Intel Xeon)."]}